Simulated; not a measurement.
{"formula": "RbAu4Ga4", "space_group": "I4/m", "property": "Bader charges", "method": {"name": "r²SCAN, with Bader's analysis of the density", "program": "our DFT code", "known_error": "In our tests on over 100 crystals, our DFT code's and VASP's mean charges of an element differed by 0.01 e in the median, and by about 0.3 e at most, in perchlorates, where our DFT code's match a calculation with all the electrons."}, "notes": ["A Bader charge is not an oxidation state: in a salt it's usually smaller, and in an alloy it also counts how the atoms share the space.", "Our own script averages the atoms' charges, and gives any maximum of the density on a bond between two like atoms of a non-metal or metalloid to those atoms.", "Electrons between the atoms, as in an electride, count as an atom's unless the density has a maximum there.", "The values leave out spin–orbit coupling."], "values": {"mean_charges_e": {"Rb": 0.78, "Au": -0.77, "Ga": 0.58}, "mean_basin_volumes_Å3": {"Rb": 27.0, "Au": 27.0, "Ga": 14.8}}, "structure": {"cell": {"a": 8.952, "c": 4.842}, "sites": [["Rb", "2a", 0, 0, 0], ["Au", "8h", 0.1917, 0.3277, 0], ["Ga", "8h", 0.1148, 0.6084, 0]], "relaxed_in": "r²SCAN", "starting_structure": "a calculated one from the Alexandria database"}, "ground_state": {"method": "r²SCAN", "program": "our DFT code", "energy_above_hull_meV_per_atom": 0, "magnetic_order": "none"}, "run_times": {"this_property": ["Our DFT code, r²SCAN single point with Bader charges (9 atoms, 500 k-points): 42 s on 4 vCPUs (Intel Xeon)."]}}